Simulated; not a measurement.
{"molecule": "Ti(iPr)(OMe)3", "what": "How isopropyltrimethoxotitanium ionises, takes up an electron and breaks into ions, in the gas", "formula": "C6H16O3Ti", "ligands": {"iPr": "isopropyl", "OMe": "methoxo"}, "about": "Each species is calculated as one molecule in vacuum, in its lowest form found. Molecules are chosen to fill series, and some have never been made.", "series": ["The ions of M(iPr)(OMe)3, in the gas", "The ions of Ti(OMe)3X, in the gas", "Ions by the loss of iPr from M(iPr)(OMe)3, in the gas", "Ions by the loss of X from Ti(OMe)3X, in the gas", "Ions by the loss of OMe from M(iPr)(OMe)3, in the gas", "Ions by the loss of OMe from Ti(OMe)3X, in the gas"], "method": {"program": "PySCF 2.15.1, with density fitting. Our own code converges most of its orbitals, by direct minimisation, moves the atoms, and does some of its sums in a faster order.", "structures": "Relaxed in ωB97X-D3(BJ) and def2-TZVP (def2-SVP on C and H past 12 atoms), with core potentials beyond Kr, and with diffuse s and p functions for an anion. Differences of its forces gave the harmonic vibrations. Hirshfeld's charges and spins rest on spherical, spin-restricted Hartree–Fock atoms in their ground configurations, with fractional fillings.", "search": "A neutral's shapes, conformers and spins were searched with the learned potential OrbMol-v2, and then with DFT. Each ion was relaxed in its likely spins, first in def2-SVP, from the neutral's structure, from forms that the potential proposed and, with up to 8 atoms, from stretched and bent ones. It's the lowest form that any start reached, even if its bonds changed. Other isomers weren't searched for, and may lie lower.", "energies": "Differences of single points on those structures, with all electrons and scalar relativity (X2C), in x2c-TZVPPall with diffuse s, p and d functions (on H, x2c-TZVPall with a diffuse s). Each electronic state is the lowest found in ωB97X-D3(BJ), and the other methods start from it. Open shells are unrestricted, and so is a singlet where that was found to lower it. The main method is ωB97M-V, whose VV10 term is added after convergence, and B2GP-PLYP is a double hybrid. Each species has the spin that is lowest in ωB97M-V, unless all three other functionals put another lower. PBE0, and r²SCAN more so, tend to spread a hole or an extra electron too widely, which makes such ions too stable. An anion counts only if it holds its electron, in ωB97M-V and at its own structure, since the energy of one that doesn't depends on the basis.", "shared_terms": "Every method's value includes the same spin–orbit shift, from two-component X2C with Boettger's screening, in a split-valence basis, with 30% exact and 70% non-collinear Slater exchange, whose spin part is scaled where a transition metal's spin would otherwise change. In tests that scaling itself lowered a state by up to 0.14 eV (2% of an ionisation energy), and which states had it isn't recorded. The shift can also miss much of a degenerate level's lowering, which matters most in small radicals of heavy metals. Adiabatic values and thresholds are for 0 K, with the same unscaled zero-point energies. Vertical ones have none. An affinity is positive where the anion lies below the neutral.", "neutrals_whose_search_was_refined_in_PBE0-D3(BJ)_in_dft": ["Ti(iPr)(OMe)3", "Ti(OMe)3", "iPr", "OCH3"]}, "checks_against_measurements": ["On 24 measured vertical ionisation energies of transition metals' compounds (d⁰ and d¹⁰ halides and oxides, metallocenes and two carbonyls), ωB97M-V is off by a mean of 0.22 eV (2.3%), which passes the limit of 5% that was set beforehand, as do its trends. It had no case like this one, so this counts as unchecked.", "On 23 measured adiabatic ionisation energies of transition metals' compounds (small oxides, carbonyls, Cp compounds and three monofluorides), ωB97M-V is off by a mean of 0.22 eV (2.9%), which passes the limit of 5% that was set beforehand, as do its trends. It had no case like this one, so this counts as unchecked.", "On 36 measured adiabatic electron affinities of transition metals' compounds (mostly oxides and carbonyls, with only two halides), ωB97M-V is off by a mean of 0.20 eV (9.8%), which passes the limit of 12% that was set beforehand, as do its trends. It had no case like this one, so this counts as unchecked.", "On 14 measured vertical detachment energies (two thirds of them of metal halides' closed-shell anions), ωB97M-V is off by a mean of 0.13 eV (2.7%), but that is too few to judge. It gave no value for 1 more. Its mean signed error is -2.0%, and its largest is 0.22 eV. Its differences between related molecules are 17% off, and 5 of the 5 that are clearly not zero have the right sign. The other methods' mean errors are PBE0-D3(BJ) 11.1% on 14, r²SCAN-D4 15.0% on 14, B2GP-PLYP-D3(BJ) 5.4% on 14, CCSD(T) 1.2% on 14.", "On 16 measured thresholds of dissociative ionisation (of halomethanes, three hydrides and three carbonyls), ωB97M-V is off by a mean of 0.25 eV (2.1%), which passes the limit of 3% that was set beforehand, as do its trends. It had no case like this one, so this counts as unchecked.", "Vertical affinities and the other thresholds have no check of their own."], "check_of_the_search": "120 of these molecules, of up to 25 atoms, were drawn at random and calculated again from other starts, with twice the search. Of 63 main-group ones, 59 kept their ionisation energies and adiabatic affinity within 0.05 eV (about 0.5% of an ionisation energy), and in 1 a value changed by over 0.2 eV or only one search found the ion. Of 57 with a transition metal, 54 kept their ionisation energies and adiabatic affinity within 0.05 eV (about 0.5% of an ionisation energy), and in none a value changed by over 0.2 eV or only one search found the ion.", "check_in_a_second_code": "Psi4 1.11 repeated ωB97M-V's single points for 56 small molecules drawn at random, from its own first guess and with no search for the electronic state. Of 99 adiabatic ionisation energies and affinities, 88 agree within 0.02 eV (about 0.2% of an ionisation energy, or 1% of an affinity), and 9 differ by over 0.1 eV. In 8 of those Psi4's total energies are the higher, as they would be if it stopped in a higher state. The median difference is 0.3 meV. ", "doubts": ["For 53 smaller compounds of Ti(IV), ωB97M-V's adiabatic affinities were a median 0.24 eV (14%) above CCSD(T)'s, its covalent bond energies 0.31 eV (8%) below, and its thresholds of attachment 0.37 eV (15%) below. The double hybrid's medians were within about 0.1 eV.", "Some of these results are doubtful; see the notes after them."], "ionisation": {"vertical_ionisation_energy": {"eV": {"ωB97M-V": 8.2, "PBE0-D3(BJ)": 7.98, "r²SCAN-D4": 7.76, "B2GP-PLYP-D3(BJ)": 8.0}, "agreement": "They agree on its sign, and span 0.44 eV (5% of ωB97M-V's).", "of_which_eV": {"spin–orbit": 0.0}}, "adiabatic_ionisation_energy": {"eV": {"ωB97M-V": 7.33, "PBE0-D3(BJ)": 7.15, "r²SCAN-D4": 6.99, "B2GP-PLYP-D3(BJ)": 7.17}, "agreement": "They agree on its sign, and span 0.34 eV (5% of ωB97M-V's).", "of_which_eV": {"zero-point": -0.02, "spin–orbit": 0.0}}, "the_ion's_relaxation_from_the_neutral's_structure_in_ωB97M-V_eV": -0.84, "the_orbital_that_is_emptied_in_ωB97M-V": {"percent_on": {"C 2p": 55, "Ti 3d": 20, "H 1s": 14}, "rms_radius_Å": 1.6, "without_that_electron_it_is_a": "doublet"}}, "attachment": {"adiabatic_electron_affinity": {"eV": {"ωB97M-V": 0.42, "PBE0-D3(BJ)": 0.26, "r²SCAN-D4": -0.01, "B2GP-PLYP-D3(BJ)": 0.08}, "agreement": "They leave its sign open, as one is within 0.05 eV of zero, and span 0.43 eV (102% of ωB97M-V's).", "of_which_eV": {"zero-point": 0.13, "spin–orbit": 0.0}}, "anion's_vertical_detachment_energy": {"eV": {"ωB97M-V": 1.21, "PBE0-D3(BJ)": 1.03, "r²SCAN-D4": 0.67, "B2GP-PLYP-D3(BJ)": 0.87}, "agreement": "They agree on its sign, and span 0.54 eV (45% of ωB97M-V's).", "of_which_eV": {"spin–orbit": 0.0}}, "the_extra_electron's_orbital_in_the_relaxed_anion_in_ωB97M-V": {"percent_on": {"Ti 3d": 85, "O 2p": 5, "beyond the free atoms' filled and partly filled shells": 7}, "rms_radius_Å": 1.2, "without_that_electron_it_is_a": "singlet"}, "notes": ["At the neutral's structure, Ti(iPr)(OMe)3⁻ isn't bound in these calculations, so no vertical affinity is given."]}, "breaking": {"a_threshold_is": "The least energy that an electron has to bring, for two parts at rest in their lowest forms. An ion can appear later than that, since no barrier or rate of breaking is calculated, and attachment happens only at the molecule's resonances, which aren't calculated either. A negative threshold means that the step gives out energy. To break a bond into neutrals or an ion pair, an electron usually has to excite the molecule first, which can take several eV more than the energy given. Only the breaks that are listed were calculated, and another, such as one within a ligand or the loss of H2 or HX, may need less.", "breaks": [{"parts": [{"species": "Ti(OMe)3", "name": "trimethoxotitanium", "spins": {"Ti(OMe)3": "doublet", "Ti(OMe)3⁺": "singlet", "Ti(OMe)3⁻": "singlet"}, "in_ωB97M-V_eV": {"adiabatic ionisation energy": 6.77, "adiabatic electron affinity": 0.06}}, {"species": "iPr", "name": "isopropyl radical", "spins": {"iPr": "doublet", "iPr⁺": "singlet", "iPr⁻": "singlet"}, "in_ωB97M-V_eV": {"adiabatic ionisation energy": 7.24, "adiabatic electron affinity": -0.29}}], "thresholds": [{"bond dissociation energy at 0 K": "Ti(iPr)(OMe)3 → Ti(OMe)3 + iPr", "eV": {"ωB97M-V": 2.01, "PBE0-D3(BJ)": 2.0, "r²SCAN-D4": 2.09, "B2GP-PLYP-D3(BJ)": 2.21}, "agreement": "They agree on its sign, and span 0.21 eV (10% of ωB97M-V's).", "of_which_eV": {"zero-point": -0.15, "spin–orbit": 0.0}}, {"dissociative ionisation": "e⁻ + Ti(iPr)(OMe)3 → Ti(OMe)3⁺ + iPr + 2 e⁻", "eV": {"ωB97M-V": 8.78, "PBE0-D3(BJ)": 8.63, "r²SCAN-D4": 8.5, "B2GP-PLYP-D3(BJ)": 8.64}, "agreement": "They agree on its sign, and span 0.28 eV (3% of ωB97M-V's).", "of_which_eV": {"zero-point": -0.09, "spin–orbit": 0.0}, "dissociation_energy_of_Ti(iPr)(OMe)3⁺_into_these_in_ωB97M-V_eV": 1.45}, {"dissociative ionisation": "e⁻ + Ti(iPr)(OMe)3 → Ti(OMe)3 + iPr⁺ + 2 e⁻", "eV": {"ωB97M-V": 9.25, "PBE0-D3(BJ)": 9.37, "r²SCAN-D4": 9.52, "B2GP-PLYP-D3(BJ)": 9.55}, "agreement": "They agree on its sign, and span 0.30 eV (3% of ωB97M-V's).", "of_which_eV": {"zero-point": -0.13, "spin–orbit": 0.0}, "dissociation_energy_of_Ti(iPr)(OMe)3⁺_into_these_in_ωB97M-V_eV": 1.92}, {"dissociative attachment": "e⁻ + Ti(iPr)(OMe)3 → Ti(OMe)3⁻ + iPr", "eV": {"ωB97M-V": 1.95, "PBE0-D3(BJ)": 2.09, "r²SCAN-D4": 2.14, "B2GP-PLYP-D3(BJ)": 2.25}, "agreement": "They agree on its sign, and span 0.30 eV (15% of ωB97M-V's).", "of_which_eV": {"zero-point": -0.22, "spin–orbit": 0.0}, "dissociation_energy_of_Ti(iPr)(OMe)3⁻_into_these_in_ωB97M-V_eV": 2.37}, {"dissociative attachment": "e⁻ + Ti(iPr)(OMe)3 → Ti(OMe)3 + iPr⁻", "eV": {"ωB97M-V": 2.3, "PBE0-D3(BJ)": 2.41, "r²SCAN-D4": 2.52, "B2GP-PLYP-D3(BJ)": 2.56}, "agreement": "They agree on its sign, and span 0.26 eV (11% of ωB97M-V's).", "of_which_eV": {"zero-point": -0.2, "spin–orbit": 0.0}, "dissociation_energy_of_Ti(iPr)(OMe)3⁻_into_these_in_ωB97M-V_eV": 2.73}, {"ion pair": "e⁻ + Ti(iPr)(OMe)3 → Ti(OMe)3⁺ + iPr⁻ + e⁻", "eV": {"ωB97M-V": 9.07, "PBE0-D3(BJ)": 9.04, "r²SCAN-D4": 8.92, "B2GP-PLYP-D3(BJ)": 8.99}, "agreement": "They agree on its sign, and span 0.15 eV (2% of ωB97M-V's).", "of_which_eV": {"zero-point": -0.14, "spin–orbit": 0.0}}]}, {"parts": [{"species": "Ti(iPr)(OMe)2", "name": "isopropyldimethoxotitanium", "spins": {"Ti(iPr)(OMe)2": "doublet", "Ti(iPr)(OMe)2⁺": "singlet", "Ti(iPr)(OMe)2⁻": "triplet"}, "in_ωB97M-V_eV": {"adiabatic ionisation energy, to Ti(iPr)(OMe)2⁺ (rearranged)": 6.11, "adiabatic electron affinity": 0.23}, "notes": ["Ti(iPr)(OMe)2⁺ has 1 new Ti–C contact at a bonding distance (2.38 Å) and 1 new Ti–H contact at a bonding distance (2.03 Å).", "In the search's def2-SVP, the lowest form with the neutral's bonds is a triplet 1.1 eV higher, which may not be a minimum."]}, {"species": "OCH3", "name": "methoxy radical", "spins": {"OCH3": "doublet", "OCH3⁺": "singlet", "OCH3⁻": "singlet"}, "in_ωB97M-V_eV": {"adiabatic ionisation energy, to OCH3⁺ (rearranged)": 7.17, "adiabatic electron affinity": 1.46}, "notes": ["OCH3⁺ has 1 stretched or broken C–H bond (1.89 Å) and 1 new O–H contact at a bonding distance (0.98 Å).", "In the search's def2-SVP, the lowest form with the neutral's bonds is a triplet 3.5 eV higher, which may not be a minimum."]}], "thresholds": [{"bond dissociation energy at 0 K": "Ti(iPr)(OMe)3 → Ti(iPr)(OMe)2 + OCH3", "eV": {"ωB97M-V": 4.3, "PBE0-D3(BJ)": 4.28, "r²SCAN-D4": 4.49, "B2GP-PLYP-D3(BJ)": 4.63}, "agreement": "They agree on its sign, and span 0.35 eV (8% of ωB97M-V's).", "of_which_eV": {"zero-point": -0.18, "spin–orbit": 0.0}}, {"dissociative ionisation": "e⁻ + Ti(iPr)(OMe)3 → Ti(iPr)(OMe)2⁺ (rearranged) + OCH3 + 2 e⁻", "eV": {"ωB97M-V": 10.41, "PBE0-D3(BJ)": 10.26, "r²SCAN-D4": 10.28, "B2GP-PLYP-D3(BJ)": 10.45}, "agreement": "They agree on its sign, and span 0.19 eV (2% of ωB97M-V's).", "of_which_eV": {"zero-point": -0.12, "spin–orbit": 0.0}, "dissociation_energy_of_Ti(iPr)(OMe)3⁺_into_these_in_ωB97M-V_eV": 3.08}, {"dissociative ionisation": "e⁻ + Ti(iPr)(OMe)3 → Ti(iPr)(OMe)2 + OCH3⁺ (rearranged) + 2 e⁻", "eV": {"ωB97M-V": 11.47, "PBE0-D3(BJ)": 11.64, "r²SCAN-D4": 11.93, "B2GP-PLYP-D3(BJ)": 11.8}, "agreement": "They agree on its sign, and span 0.46 eV (4% of ωB97M-V's).", "of_which_eV": {"zero-point": -0.07, "spin–orbit": 0.0}, "dissociation_energy_of_Ti(iPr)(OMe)3⁺_into_these_in_ωB97M-V_eV": 4.14}, {"dissociative attachment": "e⁻ + Ti(iPr)(OMe)3 → Ti(iPr)(OMe)2⁻ + OCH3", "eV": {"ωB97M-V": 4.07, "PBE0-D3(BJ)": 4.04, "r²SCAN-D4": 4.32, "B2GP-PLYP-D3(BJ)": 4.51}, "agreement": "They agree on its sign, and span 0.47 eV (12% of ωB97M-V's).", "of_which_eV": {"zero-point": -0.28, "spin–orbit": 0.0}, "dissociation_energy_of_Ti(iPr)(OMe)3⁻_into_these_in_ωB97M-V_eV": 4.49}, {"dissociative attachment": "e⁻ + Ti(iPr)(OMe)3 → Ti(iPr)(OMe)2 + OCH3⁻", "eV": {"ωB97M-V": 2.84, "PBE0-D3(BJ)": 2.9, "r²SCAN-D4": 3.1, "B2GP-PLYP-D3(BJ)": 3.13}, "agreement": "They agree on its sign, and span 0.29 eV (10% of ωB97M-V's).", "of_which_eV": {"zero-point": -0.21, "spin–orbit": 0.0}, "dissociation_energy_of_Ti(iPr)(OMe)3⁻_into_these_in_ωB97M-V_eV": 3.26}, {"ion pair": "e⁻ + Ti(iPr)(OMe)3 → Ti(iPr)(OMe)2⁺ (rearranged) + OCH3⁻ + e⁻", "eV": {"ωB97M-V": 8.94, "PBE0-D3(BJ)": 8.89, "r²SCAN-D4": 8.89, "B2GP-PLYP-D3(BJ)": 8.95}, "agreement": "They agree on its sign, and span 0.06 eV (1% of ωB97M-V's).", "of_which_eV": {"zero-point": -0.15, "spin–orbit": 0.0}}]}], "notes": ["In ωB97M-V the lowest dissociative ionisation here is e⁻ + Ti(iPr)(OMe)3 → Ti(OMe)3⁺ + iPr + 2 e⁻, at 8.78 eV. It's the lowest in the other methods too.", "In ωB97M-V the lowest dissociative attachment here is e⁻ + Ti(iPr)(OMe)3 → Ti(OMe)3⁻ + iPr, at 1.95 eV. It's the lowest in the other methods too."]}, "structures": [{"species": "Ti(iPr)(OMe)3", "spin": "singlet", "in_ωB97X-D3(BJ)": {"parts": [{"part": "Ti", "count": 1, "Hirshfeld_charge_e": 0.59}, {"part": "iPr", "count": 1, "distances_Å": {"Ti–C": 2.072}, "Hirshfeld_charge_e": -0.11}, {"part": "OMe", "count": 3, "distances_Å": {"Ti–O": 1.79}, "Hirshfeld_charge_e": -0.16}], "angles_degrees": {"C–Ti–O": [104, 105], "O–Ti–O": [114]}, "zero_point_energy_eV": 5.947, "atoms_Å": "Ti 0.000 0.000 0.000; C -2.401 0.787 -1.528; C -2.017 -0.207 -0.431; C -2.312 -1.657 -0.815; H -1.854 0.578 -2.463; H -3.480 0.735 -1.768; H -2.177 1.827 -1.238; H -2.544 0.048 0.508; H -1.721 -1.963 -1.696; H -3.377 -1.803 -1.074; H -2.072 -2.355 0.003; C 1.432 0.155 -2.696; O 0.801 -0.368 -1.558; H 1.615 1.239 -2.589; H 0.801 -0.006 -3.587; H 2.400 -0.350 -2.862; C 0.465 2.586 1.581; O 0.191 1.698 0.531; H -0.386 3.273 1.727; H 1.361 3.187 1.350; H 0.642 2.043 2.527; C 0.853 -2.463 1.606; O 0.324 -1.205 1.283; H 1.421 -2.886 0.759; H 1.528 -2.381 2.475; H 0.039 -3.162 1.864"}}, {"species": "Ti(iPr)(OMe)3⁺", "spin": "doublet", "⟨S²⟩_in_ωB97M-V": 0.75, "starts_relaxed": {"by the learned potential": 36, "by DFT": 2}, "in_ωB97X-D3(BJ)": {"parts": [{"part": "Ti", "count": 1, "Hirshfeld_charge_e": 0.69, "Hirshfeld_spin": 0.22}, {"part": "iPr", "count": 1, "distances_Å": {"Ti–C": 2.33}, "Hirshfeld_charge_e": 0.44, "Hirshfeld_spin": 0.79}, {"part": "OMe", "count": 3, "distances_Å": {"Ti–O": 1.743}, "Hirshfeld_charge_e": -0.05, "Hirshfeld_spin": 0.0}], "angles_degrees": {"C–Ti–O": [104, 105], "O–Ti–O": [113, 114]}, "zero_point_energy_eV": 5.923, "atoms_Å": "Ti 0.000 0.000 0.000; C 0.638 -2.941 0.049; C -0.096 -2.089 1.029; C -1.570 -2.225 1.220; H 0.694 -3.969 0.467; H 1.673 -2.609 -0.116; H 0.108 -3.023 -0.913; H 0.483 -1.689 1.881; H -2.097 -2.428 0.275; H -1.747 -3.095 1.886; H -2.020 -1.357 1.726; C -1.933 0.073 -2.427; O -0.935 -0.203 -1.456; H -2.404 -0.874 -2.732; H -1.466 0.544 -3.304; H -2.696 0.744 -2.003; C 2.901 0.593 -0.953; O 1.695 0.286 -0.271; H 2.749 0.511 -2.040; H 3.680 -0.115 -0.633; H 3.212 1.616 -0.695; C -0.771 2.245 1.989; O -0.706 1.101 1.150; H -1.431 2.994 1.528; H 0.236 2.668 2.127; H -1.184 1.947 2.964"}}, {"species": "Ti(iPr)(OMe)3⁻", "spin": "doublet", "⟨S²⟩_in_ωB97M-V": 0.75, "starts_relaxed": {"by the learned potential": 36, "by DFT": 3}, "in_ωB97X-D3(BJ)": {"parts": [{"part": "Ti", "count": 1, "Hirshfeld_charge_e": 0.46, "Hirshfeld_spin": 0.9}, {"part": "iPr", "count": 1, "distances_Å": {"Ti–C": 2.18}, "Hirshfeld_charge_e": -0.38, "Hirshfeld_spin": 0.03}, {"part": "OMe", "count": 1, "distances_Å": {"Ti–O": 1.9}, "Hirshfeld_charge_e": -0.34, "Hirshfeld_spin": 0.01}, {"part": "OMe", "count": 1, "distances_Å": {"Ti–O": 1.91}, "Hirshfeld_charge_e": -0.36, "Hirshfeld_spin": 0.02}, {"part": "OMe", "count": 1, "distances_Å": {"Ti–O": 1.928}, "Hirshfeld_charge_e": -0.38, "Hirshfeld_spin": 0.04}], "angles_degrees": {"C–Ti–O": [103, 105, 106], "O–Ti–O": [108, 111, 122]}, "zero_point_energy_eV": 5.819, "atoms_Å": "Ti 0.000 0.000 0.000; C 3.065 0.338 0.391; C 1.774 1.148 0.534; C 1.671 1.766 1.931; H 3.178 -0.085 -0.623; H 3.986 0.928 0.604; H 3.074 -0.515 1.095; H 1.796 1.974 -0.212; H 0.771 2.398 2.030; H 1.590 0.978 2.704; H 2.549 2.394 2.209; C 0.902 -2.645 0.993; O 0.066 -1.542 1.108; H 1.677 -2.660 1.790; H 1.437 -2.681 0.020; H 0.332 -3.596 1.081; C -1.440 2.555 -0.416; O -1.410 1.281 0.134; H -0.635 3.212 -0.018; H -2.405 3.064 -0.201; H -1.324 2.542 -1.523; C 1.133 -0.014 -2.797; O 0.224 -0.469 -1.857; H 1.716 0.867 -2.450; H 1.876 -0.796 -3.073; H 0.629 0.289 -3.743"}}], "notes_on_the_results": {"doubts": ["The methods disagree on the spin of Ti(iPr)(OMe)2⁻: the singlet is lower in r²SCAN-D4, by up to 0.02 eV. The relaxed Ti(iPr)(OMe)2⁻ is taken as the triplet in every method."]}, "run_times": ["ωB97X-D3(BJ) relaxations of a neutral species, with its vibrations, and its single points in four functionals and with spin–orbit coupling, and its ions at that structure, its Hartree–Fock orbitals and its dipole in small fields, in PySCF (26 atoms): 1,025 s on 16 vCPUs (AMD EPYC).", "search over the ions' shapes, conformers and spins, with the learned potential OrbMol-v2, 5 runs (5 to 26 atoms): 34 to 203 s each on 4 vCPUs (AMD EPYC).", "ωB97X-D3(BJ) relaxations of a cation, with its vibrations, and its single points in four functionals and with spin–orbit coupling, in PySCF (26 atoms): 1,971 s on 16 vCPUs (Intel Xeon).", "ωB97X-D3(BJ) relaxations of an anion, with its vibrations, and its single points in four functionals and with spin–orbit coupling, in PySCF (26 atoms): 1,685 s on 16 vCPUs (AMD EPYC).", "ωB97X-D3(BJ) relaxations of a neutral species, with its vibrations, and its single points in four functionals and with spin–orbit coupling, and its ions at that structure, its Hartree–Fock orbitals and its dipole in small fields, in PySCF, 2 runs (16 to 21 atoms): 1,446 to 2,467 s each on 8 vCPUs (AMD EPYC).", "ωB97X-D3(BJ) relaxations of a cation, with its vibrations, and its single points in four functionals and with spin–orbit coupling, in PySCF, 2 runs (16 to 21 atoms): 727 to 796 s each on 8 vCPUs (AMD EPYC, Intel Xeon).", "ωB97X-D3(BJ) relaxations of an anion, with its vibrations, and its single points in four functionals and with spin–orbit coupling, in PySCF, 2 runs (16 to 21 atoms): 1,359 to 1,928 s each on 8 vCPUs (AMD EPYC).", "ωB97X-D3(BJ) relaxations of a neutral species, with its vibrations, and its single points in four functionals and with spin–orbit coupling, and its ions at that structure, its Hartree–Fock orbitals and its dipole in small fields, in PySCF, 2 runs (5 to 10 atoms): 64 to 272 s each on 4 vCPUs (AMD EPYC).", "ωB97X-D3(BJ) relaxations of a cation, with its vibrations, and its single points in four functionals and with spin–orbit coupling, in PySCF, 2 runs (5 to 10 atoms): 71 to 163 s each on 4 vCPUs (AMD EPYC).", "ωB97X-D3(BJ) relaxations of an anion, with its vibrations, and its single points in four functionals and with spin–orbit coupling, in PySCF, 2 runs (5 to 10 atoms): 70 to 250 s each on 4 vCPUs (AMD EPYC).", "search over shapes, conformers and spins, with the learned potential OrbMol-v2 (21 atoms): 42 s on 4 vCPUs (AMD EPYC)."]}